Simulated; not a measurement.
{"formula": "CaB2S4", "space_group": "Pbcn", "property": "refractive index and optical absorption", "method": {"name": "r²SCAN by independent particles, moved to HSE06's gap, without excitons, local fields, phonons or spin–orbit coupling", "program": "dft", "known_error": "In our tests on 54 crystals with direct gaps over 1.2 eV, it missed the refractive index measured below the gap by 3% on average, while Abbe numbers were about a quarter too high, and absorption near the edge was often only half the measured."}, "notes": ["The onsets share the error of HSE06's gap. In our tests on 150 semiconductors to which it gave 1 to 4 eV, HSE06 missed the measured gap by 0.3 eV on average, and was up to about 1 eV too narrow in ionic ones.", "Coordinates of k are in the reciprocal axes of the conventional cell.", "The remaining notes are on the crystal's structure and ground state.", "The gap in r²SCAN is typically 20 to 30% too narrow, by our tests."], "values": {"refractive_index_at_long_wavelengths": 2.21, "electronic_permittivity": 4.91, "refractive_index_at_589_nm": 2.33, "refractive_index_at_589_nm_by_polarisation": {"along a": 2.55, "along b": 2.42, "along c": 1.98}, "birefringence_at_long_wavelengths": 0.47, "birefringence_at_589_nm": 0.572, "abbe_number": 13, "onset_of_direct_absorption_at_1_per_μm_eV": 3.12, "onset_above_band_gap_eV": 0.1, "onset_of_direct_absorption_at_10_per_μm_eV": 3.57, "direct_absorption_at_589_nm_per_μm": 0, "efficiency_of_an_ideal_solar_cell_0.5_μm_thick_by_direct_absorption_percent": 3.4}, "structure": {"cell": {"a": 14.391, "b": 5.374, "c": 7.407}, "sites": [["Ca", "4c", 0, 0.2151, 0.25], ["B", "8d", 0.1949, 0.1617, 0.5906], ["S", "8d", 0.0791, 0.2772, 0.5975], ["S", "8d", 0.1936, 0.1796, 0.0879]], "relaxed_in": "r²SCAN", "starting_structure": "a calculated one from the Open Quantum Materials Database"}, "ground_state": {"method": "r²SCAN", "program": "dft", "energy_above_hull_meV_per_atom": 55, "magnetic_order": "none"}, "notes_on_the_results": {"notes": ["Every transition is moved up by 0.63 eV, which makes the least direct gap 3.02 eV, as in HSE06. That is also its band gap.", "The transition across r²SCAN's least direct gap, at a point near k = (0, 0, 0.33), is weak: its Kane energy 2|p|²/m is 0.16 eV, as a mean over polarisations (0.48 along a, 0.00 along b and 0.00 along c). That is summed over the 2 transitions within about 0.03 eV of the lowest. The first transition at that point whose mean Kane energy is 1 eV or more lies 0.51 eV higher.", "Some polarisation reaches 1 per μm at 3.05 eV, and at 3.53 eV all of them do, a spread of 0.48 eV. By axis, it is first reached at 3.05 eV along a, 3.33 eV along b and 3.53 eV along c.", "Up to 10 eV, the mean ε₂, smoothed by 0.1 eV, has peaks of 4.8 at 4.4 eV, 5.3 at 5.9 eV, 5.4 at 6.5 eV and 6.0 at 8.2 eV.", "Sunlight (AM1.5G) offers 1.8 mA/cm² above the band gap of 3.02 eV, of which a film 500 nm thick on a mirror, with no reflection at its front, absorbs 1.4. With only the radiative loss of a perfect absorber with that gap, a film's efficiency would be 3.4%.", "The remaining notes are on the crystal's structure and ground state.", "Another structure of this formula, one built by analogy with a form of CaGa₂S₄, in space group Cccm, lies 55 meV per atom below the crystal."]}, "run_times": {"this_property": ["HSE06 single point with band energies (28 atoms, 30 k-points, bands at 7 k-points): 22 s on 32 vCPUs (AMD EPYC).", "r²SCAN single point with independent-particle optics (28 atoms, 36 k-points, 18-point k-mesh for the optics, 209 bands, k·p interpolation between the k-points): 2.7 min on 4 vCPUs (Intel Xeon).", "r²SCAN single point with independent-particle optics (28 atoms, 36 k-points, 1 k-point for the optics, 65 empty bands): 48 s on 4 vCPUs (Intel Xeon).", "Together these used 26 vCPU-minutes."]}}